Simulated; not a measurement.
{"material": "amorphous SiO₂/largely crystalline HfO₂ with an oxide layer of 50% La and 50% Lu, at 10.9×10¹⁴ cations/cm²", "family": "thinner and thicker dipole layers between amorphous silica and largely crystalline hafnia", "design": {"dopant": "La", "codopant": "Lu", "share": 50, "cations": 12}, "added_cations_1e14_per_cm2": {"La": 5.44, "Lu": 5.44}, "method": "Learned potentials made this structure. NEP89 quenched the two films, and PET-MAD relaxed them, and then, with every mass set to 25 u, melted the middle of the stack at 5000 K, held it at 3200 K for 4.5 ps, cooled it to 1400 K in 9 ps and then to 100 K, and relaxed it. r²SCAN at 500 eV (PAW, Γ point, dipole correction) then relaxed it for up to 12 steps, towards 0.12 eV/Å. Atoms tagged 0 stayed where the potentials put them, and those tagged 2 moved as one body. The undoped stacks' and crystalline oxides' values were calculated beforehand in the DFT code, with the same PAW files. A threshold shift is the vacuum step of a blank, which is the same stack with a layer of HfO₂, less this stack's. The blank's layer has as many cations as this one. What HSE06 adds to the blank is taken from a blank with eight. No cell was tested for whether bonds still join the silica to the hafnia.", "check_against_measurements": "At this dose the method failed its check. With La, Al and Y, mean shifts from the blank were 0.37 V off, where predicting no shift gives 0.29, though the three came out in the measured order. From the stack with no layer, which wasn't the check's zero, they were 0.20 V off. The measured values were interpolated or scaled from other doses, and the other elements and quantities are unchecked at this one. Measured with La alone, in other stacks: −55 mV for each 10¹⁴/cm² (Suarez-Segovia et al., IEEE Electron Device Letters), and −0.35 V from a cap of unknown dose (Sato et al., VLSI Symposium 2008). No measured shift was compared for Lu.", "limits": "There is no silicon channel, gate metal or fixed charge, and the layer was put at the interface by hand. The potentials have no explicit long-range electrostatics. PET-MAD's energies favour large dipoles more than r²SCAN's do, so it probably exaggerates differences between layers. The slab's free faces can set its gap. The melt's height is fixed by an assumed volume for each oxide, which the added thickness mostly repeats.", "note": "This is one small glass. Its step scatters from glass to glass by 0.6 to 1.2 V, depending on the layer, so only the mean of many is a prediction. A state's shares are as the DFT code divides it among the atoms, and another division would give other shares.", "zero_of_the_shifts": "The blank only adds HfO₂ to HfO₂, which should shift nothing, yet its vacuum step lies 0.41 ± 0.05 V from that of the stack with no layer, for an unknown cause. So the zero of these shifts is unsure by about that much, and those from the blank were mostly more negative than the measured ones.", "threshold_shift_of_all_cells_V": {"mean": -0.626, "standard_error": 0.07, "cells": 127, "mean_from_the_stack_with_no_layer": -0.213}, "r2SCAN": {"vacuum_step_hafnia_less_silica_eV": -1.93, "slab_gap_eV": 3.811, "highest_filled_state_shares": {"O": 0.94, "Si": 0.02, "Hf": 0.0, "Lu": 0.0, "La": 0.03}, "lowest_empty_state_shares": {"O": 0.41, "Si": 0.0, "Hf": 0.57, "Lu": 0.0, "La": 0.01}, "threshold_shift_V": 0.039, "largest_force_left_eV_per_angstrom": 0.059, "dopants": {"La": {"effective_coordination_number": 5.09, "oxygen_bond_angstrom": 2.416, "share_of_its_oxygens_on_Si": 0.48, "share_of_its_oxygens_on_Hf": 0.48}, "Lu": {"effective_coordination_number": 5.15, "oxygen_bond_angstrom": 2.188, "share_of_its_oxygens_on_Si": 0.46, "share_of_its_oxygens_on_Hf": 0.62}}, "Si_O_Si_bridges": 38, "oxygens_on_one_Si": 20, "O_O_bonds": 0}, "structure_from_the_learned_potentials": {"cell_angstrom": [10.5, 10.5, 31.0], "elements": "O Si O O O O O O Si Si O O O Si O O O Si O O Si O O O Si Si O Si Si Si Si O O O O O O Si Si O Si O Si O O O O O Si Si O O O Si O O O Si O O Si O Si O O Si Si O O O O O Hf O O O Hf O O O O O O O O O Hf O Hf O O O O O O O Hf O O O O O Hf O Hf O O O Hf O Hf Hf Hf O O O Hf O Hf Hf O O O Hf Hf O Hf O Hf O O Hf O O O Hf O Hf Hf Hf O Hf O O Lu O O O Lu O La O Lu O La La O O O La O Lu O O O O Lu La O La Lu O O O", "tags": "110000110001111101010001101100011000100010010101110001001001010101101000212111222211222212122122111221111212222212121111211221222122111112122111111111111111111111111111111111", "positions_angstrom": [[2.954, 4.224, 16.313], [0.715, 1.292, 9.49], [7.84, 9.416, 5.852], [8.157, 5.403, 7.642], [1.144, 0.239, 6.099], [3.814, 4.537, 5.84], [7.427, 9.264, 10.436], [6.452, 1.001, 9.958], [5.002, 1.686, 6.375], [2.759, 5.348, 6.802], [5.724, 2.92, 5.629], [7.357, 9.513, 18.378], [4.858, 9.254, 10.433], [3.556, 10.452, 14.084], [3.851, 9.446, 12.847], [5.439, 5.854, 10.103], [7.448, 3.324, 9.15], [9.655, 5.083, 11.567], [1.737, 1.59, 8.221], [6.115, 8.103, 12.414], [8.158, 5.497, 6.014], [0.932, 2.723, 5.901], [3.029, 6.828, 6.221], [9.258, 4.994, 10.0], [9.915, 8.008, 11.878], [9.995, 9.21, 8.905], [10.062, 8.522, 10.366], [1.706, 5.277, 15.99], [6.322, 9.556, 6.419], [4.019, 7.942, 6.837], [8.679, 4.283, 8.692], [8.729, 4.081, 12.46], [2.664, 6.583, 15.441], [1.177, 5.092, 6.701], [6.14, 9.698, 8.036], [0.122, 8.522, 5.856], [10.133, 10.497, 16.237], [4.744, 5.787, 8.699], [5.435, 4.437, 6.083], [9.903, 0.354, 8.954], [6.506, 0.919, 14.014], [5.652, 0.36, 5.758], [0.051, 3.935, 6.479], [6.763, 2.422, 13.467], [9.838, 3.474, 7.874], [5.146, 3.199, 10.491], [8.956, 8.503, 7.892], [1.645, 0.76, 10.684], [4.569, 8.402, 11.84], [5.987, 2.487, 9.336], [4.578, 7.365, 8.273], [5.369, 8.294, 6.005], [9.338, 4.465, 5.525], [7.285, 9.143, 12.062], [8.583, 6.984, 5.614], [2.973, 9.179, 6.746], [10.413, 2.494, 10.28], [1.333, 9.26, 6.703], [5.412, 1.902, 7.92], [4.989, 0.62, 14.49], [9.041, 8.372, 6.27], [2.823, 9.627, 15.286], [1.845, 1.586, 6.602], [9.198, 6.582, 11.999], [5.596, 4.886, 7.646], [6.033, 0.061, 18.212], [6.135, 9.906, 9.637], [3.397, 1.702, 6.192], [3.757, 7.012, 11.965], [3.217, 5.222, 8.385], [0.969, 8.95, 8.26], [6.674, 5.241, 5.385], [6.539, 7.71, 25.189], [1.304, 6.306, 21.02], [10.495, 5.971, 25.562], [4.046, 6.216, 21.895], [8.255, 9.499, 20.338], [2.716, 4.177, 20.728], [2.437, 9.467, 25.609], [5.242, 9.459, 25.559], [2.755, 4.212, 23.785], [0.036, 4.223, 23.599], [5.807, 3.975, 15.977], [9.161, 2.819, 22.004], [2.438, 5.962, 25.603], [8.011, 0.713, 23.798], [6.537, 0.71, 25.185], [7.683, 9.464, 25.615], [0.029, 7.791, 21.503], [0.042, 0.714, 23.602], [9.325, 5.786, 21.86], [10.487, 2.474, 25.553], [2.761, 0.712, 23.794], [7.375, 7.547, 20.073], [5.292, 7.704, 23.6], [8.014, 7.717, 23.804], [4.549, 5.252, 15.226], [0.223, 3.895, 19.787], [9.87, 8.055, 19.589], [5.285, 4.209, 23.593], [2.431, 2.466, 25.604], [7.725, 0.98, 20.473], [4.682, 4.189, 21.233], [2.295, 1.003, 19.391], [8.596, 1.35, 16.662], [0.044, 7.728, 23.609], [5.171, 9.429, 17.4], [8.008, 4.218, 23.792], [3.876, 5.961, 24.076], [7.678, 2.464, 25.604], [9.126, 5.967, 24.088], [1.288, 4.216, 25.182], [9.578, 1.995, 20.161], [5.291, 0.706, 23.598], [3.926, 9.708, 21.851], [5.24, 5.955, 25.554], [5.85, 7.507, 21.473], [6.718, 1.42, 17.59], [5.774, 0.846, 21.433], [2.344, 0.647, 21.348], [5.236, 2.462, 25.551], [9.851, 1.784, 18.179], [6.566, 9.445, 21.589], [1.293, 7.717, 25.192], [1.288, 0.716, 25.187], [4.896, 7.531, 19.658], [3.877, 9.463, 24.081], [7.683, 5.96, 25.613], [9.121, 2.467, 24.079], [7.431, 5.939, 17.822], [10.493, 9.475, 25.573], [3.872, 2.463, 24.074], [6.356, 5.548, 21.441], [8.396, 3.233, 16.215], [9.154, 9.144, 22.068], [0.907, 4.256, 21.597], [1.068, 2.192, 21.531], [6.533, 4.211, 25.181], [7.838, 4.245, 21.497], [9.13, 9.467, 24.093], [2.762, 7.715, 23.797], [6.32, 7.57, 18.227], [5.077, 6.758, 16.679], [6.313, 2.887, 21.554], [1.902, 6.184, 13.18], [7.624, 0.491, 15.068], [8.801, 8.981, 12.639], [5.223, 0.514, 19.531], [2.905, 7.708, 20.483], [10.138, 1.463, 12.969], [0.364, 10.205, 14.126], [0.749, 4.932, 11.83], [3.493, 8.226, 16.722], [1.487, 9.159, 21.232], [9.588, 5.776, 18.762], [0.747, 9.971, 18.341], [3.461, 4.682, 13.418], [2.412, 1.008, 13.671], [6.01, 5.417, 13.768], [1.584, 2.539, 12.13], [8.162, 3.835, 19.585], [6.618, 3.801, 17.924], [4.869, 3.952, 19.236], [0.782, 5.068, 14.704], [0.73, 8.091, 12.794], [3.934, 2.097, 21.842], [7.528, 4.085, 14.435], [8.467, 1.917, 11.49], [6.849, 0.106, 12.61], [2.462, 3.369, 18.628], [5.001, 5.001, 11.911], [0.966, 5.39, 17.429], [10.062, 0.098, 20.132], [2.351, 8.262, 18.462]]}, "structure_after_r2SCAN": {"cell_angstrom": [10.5, 10.5, 31.0], "elements": "O Si O O O O O O Si Si O O O Si O O O Si O O Si O O O Si Si O Si Si Si Si O O O O O O Si Si O Si O Si O O O O O Si Si O O O Si O O O Si O O Si O Si O O Si Si O O O O O Hf O O O Hf O O O O O O O O O Hf O Hf O O O O O O O Hf O O O O O Hf O Hf O O O Hf O Hf Hf Hf O O O Hf O Hf Hf O O O Hf Hf O Hf O Hf O O Hf O O O Hf O Hf Hf Hf O Hf O O Lu O O O Lu O La O Lu O La La O O O La O Lu O O O O Lu La O La Lu O O O", "tags": "110000110001111101010001101100011000100010010101110001001001010101101000212111222211222212122122111221111212222212121111211221222122111112122111111111111111111111111111111111", "positions_angstrom": [[3.17, 3.994, 16.018], [0.758, 1.262, 9.492], [7.84, 9.416, 5.852], [8.157, 5.403, 7.642], [1.144, 0.239, 6.099], [3.814, 4.537, 5.84], [7.513, 9.226, 10.366], [6.516, 0.977, 9.937], [5.002, 1.686, 6.375], [2.759, 5.348, 6.802], [5.724, 2.92, 5.629], [7.746, 9.249, 18.024], [4.937, 9.236, 10.453], [3.767, 10.45, 14.086], [4.032, 9.353, 12.917], [5.517, 5.861, 10.055], [7.448, 3.324, 9.15], [9.778, 5.018, 11.48], [1.737, 1.59, 8.221], [6.247, 7.989, 12.353], [8.158, 5.497, 6.014], [0.932, 2.723, 5.901], [3.029, 6.828, 6.221], [9.296, 5.031, 9.947], [9.984, 7.898, 11.821], [9.995, 9.21, 8.905], [10.097, 8.449, 10.325], [1.934, 5.067, 15.724], [6.322, 9.556, 6.419], [4.019, 7.942, 6.837], [8.679, 4.283, 8.692], [8.918, 3.955, 12.347], [2.872, 6.398, 15.2], [1.177, 5.092, 6.701], [6.14, 9.698, 8.036], [0.122, 8.522, 5.856], [10.375, 10.18, 15.938], [4.744, 5.787, 8.699], [5.435, 4.437, 6.083], [9.903, 0.354, 8.954], [6.691, 0.831, 13.912], [5.652, 0.36, 5.758], [0.051, 3.935, 6.479], [7.001, 2.314, 13.341], [9.838, 3.474, 7.874], [5.135, 3.137, 10.443], [8.956, 8.503, 7.892], [1.65, 0.678, 10.688], [4.697, 8.343, 11.832], [6.023, 2.446, 9.317], [4.578, 7.365, 8.273], [5.369, 8.294, 6.005], [9.338, 4.465, 5.525], [7.388, 9.058, 11.99], [8.583, 6.984, 5.614], [2.973, 9.179, 6.746], [10.519, 2.51, 10.258], [1.333, 9.26, 6.703], [5.412, 1.902, 7.92], [5.192, 0.62, 14.488], [9.041, 8.372, 6.27], [3.011, 9.646, 15.298], [1.845, 1.586, 6.602], [9.276, 6.478, 12.003], [5.596, 4.886, 7.646], [6.415, -0.222, 17.872], [6.191, 9.886, 9.628], [3.397, 1.702, 6.192], [3.87, 6.968, 11.916], [3.217, 5.222, 8.385], [0.969, 8.95, 8.26], [6.674, 5.241, 5.385], [6.954, 7.389, 24.812], [1.725, 6.026, 20.699], [10.91, 5.651, 25.186], [4.458, 5.907, 21.526], [8.653, 9.204, 19.974], [3.095, 3.864, 20.393], [2.852, 9.147, 25.233], [5.657, 9.138, 25.182], [3.17, 3.892, 23.409], [0.451, 3.902, 23.222], [6.042, 3.726, 15.744], [9.556, 2.496, 21.644], [2.852, 5.641, 25.227], [8.426, 0.392, 23.421], [6.952, 0.39, 24.809], [8.098, 9.143, 25.239], [0.435, 7.504, 21.13], [0.457, 0.394, 23.225], [9.723, 5.465, 21.478], [10.902, 2.154, 25.176], [3.176, 0.392, 23.418], [7.774, 7.243, 19.673], [5.707, 7.384, 23.224], [8.429, 7.397, 23.428], [4.79, 5.019, 15.032], [0.604, 3.609, 19.441], [10.253, 7.775, 19.232], [5.7, 3.888, 23.216], [2.846, 2.146, 25.228], [8.11, 0.68, 20.116], [5.055, 3.874, 20.858], [2.661, 0.73, 19.034], [8.942, 1.12, 16.378], [0.459, 7.408, 23.233], [5.58, 9.163, 17.011], [8.423, 3.898, 23.416], [4.29, 5.641, 23.699], [8.093, 2.143, 25.227], [9.541, 5.647, 23.712], [1.702, 3.895, 24.806], [9.969, 1.704, 19.796], [5.706, 0.385, 23.221], [4.322, 9.356, 21.486], [5.655, 5.634, 25.178], [6.266, 7.191, 21.098], [7.086, 1.178, 17.337], [6.178, 0.522, 21.069], [2.713, 0.366, 20.987], [5.651, 2.142, 25.175], [10.3, 1.525, 17.818], [6.974, 9.128, 21.23], [1.708, 7.397, 24.816], [1.703, 0.396, 24.81], [5.29, 7.25, 19.301], [4.292, 9.142, 23.704], [8.098, 5.64, 25.237], [9.536, 2.147, 23.702], [7.756, 5.651, 17.435], [10.908, 9.155, 25.196], [4.287, 2.142, 23.698], [6.757, 5.231, 21.018], [8.686, 3.02, 16.0], [9.552, 8.838, 21.702], [1.294, 3.984, 21.234], [1.462, 1.897, 21.18], [6.948, 3.891, 24.804], [8.205, 3.906, 21.161], [9.545, 9.147, 23.716], [3.177, 7.394, 23.421], [6.687, 7.302, 17.859], [5.36, 6.501, 16.382], [6.692, 2.564, 21.197], [2.109, 6.113, 12.988], [7.845, 0.301, 14.869], [8.903, 8.908, 12.573], [5.58, 0.162, 19.194], [3.326, 7.464, 20.183], [10.303, 1.418, 12.936], [0.679, 10.09, 13.856], [0.881, 4.922, 11.658], [3.826, 8.018, 16.431], [1.861, 8.892, 20.889], [9.876, 5.508, 18.482], [1.12, 9.694, 17.953], [3.608, 4.509, 13.185], [2.663, 1.012, 13.595], [6.226, 5.265, 13.614], [1.724, 2.576, 12.109], [8.534, 3.506, 19.248], [6.971, 3.506, 17.626], [5.214, 3.633, 18.889], [0.996, 4.847, 14.453], [0.848, 7.953, 12.665], [4.33, 1.771, 21.479], [7.805, 3.986, 14.293], [8.628, 1.763, 11.412], [6.888, 0.005, 12.5], [2.78, 3.054, 18.278], [5.177, 4.866, 11.796], [1.232, 5.2, 17.162], [10.44, -0.193, 19.759], [2.738, 7.996, 18.169]]}, "run_times": ["melt and quench of 2 cells with the learned potential PET-MAD, 64 runs (174 atoms): 2,757 to 5,370 s each on 4 vCPUs (AMD EPYC, Intel Xeon).", "r²SCAN relaxation, 128 runs (174 atoms): 119 to 1,285 s each on 16 vCPUs (AMD EPYC, Intel Xeon).", "HSE06 single point, 3 runs (174 atoms): 583 to 1,109 s each on 16 vCPUs (AMD EPYC, Intel Xeon)."]}